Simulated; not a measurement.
{"step": "SiI* + H* → HI* + Si*", "face": "NiSi(010)", "about": "Part of a network of reactions for the thermal atomic layer deposition of NiSi on itself. The slab was cut from the crystal at rev-vdW-DF2's lattice (a = 5.156, b = 3.364, c = 5.600 Å), and is 6.7 Å thick, with its lowest 40% of atoms held and Ni and Si outermost. In rev-vdW-DF2 its surface energy is 16% above that of the lowest face that was tried, (111), at chemical potentials midway between those of the film's equilibria with its two neighbouring solids. In rev-vdW-DF2's tests of this slab with Cl, CO and an adatom, a finer k-mesh than the energies' moved an energy of adsorption by up to 0.01 eV (0.9%), a wider cell (where the site was the same) by 0.05 eV (3.9%), and more held layers by 0.03 eV (2.3%), where the percentages are of those energies' mean size. Large adsorbates in the wide cell also shift the top atoms sideways, by up to 0.5 Å, which those tests don't cover. ", "method": "Plane-wave PAW DFT in our DFT code. rev-vdW-DF2 made the structures and vibrations, from starts that learned potentials proposed, and r²SCAN+rVV10, optB88-vdW and RPBE are single points on those structures. optB88-vdW is close kin to rev-vdW-DF2, so their agreement shows little, and RPBE has no dispersion, so it binds large fragments too weakly. A star marks what is adsorbed. Each fragment is alone in its cell on a clean face, where a film that grows is crowded and rough. Energies are electronic, with no zero-point energy unless they say so. The slab is Ni40Si40, with its lowest 32 atoms held, in a cell of 1.16 nm² by 22.5 Å, with a dipole correction. Its k-mesh is 2×2 shifted for structures and 3×3 shifted for energies, which are extrapolated from a Gaussian smearing of 0.2 eV. Each energy had a search for lower electronic states. rev-vdW-DF2's also tested for a magnet, and the other methods have spin only where it found one. Reactants and products are each at their lowest found, and apart, from runs that aren't among those timed here.", "search": "The learned potential PET-MAD began 36 scans and 80 guesses with the bonds half made, and refined the lowest, which it also tried at 24 other places. Another learned potential climbed from 32 copies of the lowest tops.", "known_errors": ["Against 9 binding energies of H, O and small molecules on Ru, Rh and Ir, derived from measurements, the mean absolute error was 0.33 eV (29% of the mean size) in rev-vdW-DF2, 0.49 (43%) in r²SCAN+rVV10, 0.33 (29%) in optB88-vdW and 0.29 (25%) in RPBE. In rev-vdW-DF2, all of them were too strong. RPBE's error is mostly that of NH₃ and two alkanes, which it binds too weakly or not at all. In rev-vdW-DF2, 7 differences between them of over 0.2 eV (0.61 on average) were 25% off, and 100% had the right sign. So rev-vdW-DF2 missed our pass mark (0.2 eV and 25%, with differences under 50% off and 85% right in sign). Trends between faces are barely tested. No measured case had a halogen, a precursor or a large ligand, or was on Mo or a compound.", "A random 162 steps were searched again on PET-MAD alone, about three times as hard and from another seed. In rev-vdW-DF2 its top was over 0.1 eV lower (about 14% of a typical barrier) in 24, and that much higher in 11. Only 10 of the lower ones were converged saddles that lead to the products, and those were at most 0.5 eV lower.", "As a test of the program alone, VASP made r²SCAN+rVV10 single points on the same structures for 1099 steps of smaller fragments without spin. Its barriers differed from our DFT code's by a mean 0.004 eV (0.6% of their mean size), and by at most 0.03."], "outcome": "Its barrier is unknown, which doesn't show that the step is slow. DFT converged no saddle on the lowest proposed path, and gave no sound estimate of its top.", "reaction_energy_eV": {"rev-vdW-DF2": 1.43, "r²SCAN+rVV10": 1.61, "optB88-vdW": 1.5, "RPBE": 1.6, "range": "0.18 eV, 12% of their mean size (0.18 eV without RPBE)", "signs": "agree"}, "run_times": ["a search for a fragment's poses with the learned potential PET-MAD (82 atoms): 212 s on 16 vCPUs (AMD EPYC).", "a search for a step's saddles with the learned potential PET-MAD (83 atoms): 2,482 s on 16 vCPUs (Intel Xeon).", "rev-vdW-DF2 search for a saddle and its ends in our DFT code, with the learned potential PET-MAD choosing the steps, 2 runs (83 atoms): 456 to 4,682 s each on 16 vCPUs (AMD EPYC, Intel Xeon).", "rev-vdW-DF2 relaxation of a slab in our DFT code (80 atoms): 40 s on 16 vCPUs (Intel Xeon).", "rev-vdW-DF2 single point on a slab in our DFT code, with a search for lower electronic states, 2 runs (80 atoms): 38 to 545 s each on 16 vCPUs (Intel Xeon).", "r²SCAN+rVV10 single point on a slab in our DFT code, with a search for lower electronic states (80 atoms): 477 s on 16 vCPUs (Intel Xeon).", "optB88-vdW single point on a slab in our DFT code, with a search for lower electronic states (80 atoms): 35 s on 16 vCPUs (AMD EPYC).", "RPBE single point on a slab in our DFT code, with a search for lower electronic states (80 atoms): 28 s on 16 vCPUs (AMD EPYC).", "searches for saddles and their ends with a learned potential, and not DFT (83 atoms): 18 s on one shared H100.", "rev-vdW-DF2 relaxation of a held top in our DFT code, with the learned potential PET-MAD choosing the steps (83 atoms): 778 s on 16 vCPUs (Intel Xeon)."]}